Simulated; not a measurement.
{"material": "Hf0.5Zr0.5O2 with Al on 3.12% of the cation sites, Gd on 3.12% of the cation sites and compensating vacancies on 1.56% of the O sites, stress-free", "series": ["Hf0.5Zr0.5O2 with 1 X on cation sites, 1 Gd on cation sites and 1 anion vacancy, in a cell of 32 formula units, stress-free: the element X changes", "Hf0.5Zr0.5O2 with 1 Al on cation sites, 1 X on cation sites and 1 anion vacancy, in a cell of 32 formula units, stress-free: the element X changes", "Fluorite oxides with 1 Al on cation sites, 1 Gd on cation sites and 1 anion vacancy, in a cell of 32 formula units, stress-free: the host changes", "Hf0.5Zr0.5O2 with n Al on cation sites, n Gd on cation sites and n anion vacancies, in a cell of 32 formula units, stress-free: the number n changes"], "method": "Plane-wave PAW DFT in our DFT code, with static nuclei, in a neutral periodic cell of 32 formula units, Hf15Zr15AlGdO63. Structures were searched with the learned potential PET-MAD, which also proposed the steps, and relaxed on r²SCAN+rVV10's forces at the k-point (¼, ¼, ¼). Values in r²SCAN, PBEsol and LDA are each relaxed again in that functional, on its own lattice, and HSE06's are single points on the r²SCAN+rVV10 structures. Energies, gaps and charges are taken on four k-points that include Γ, after a search for lower electronic states, which also tries spin in the main method, and in the others if the gap is narrow. A gap is between the last filled and the first empty level there, a defect's included. The smooth cutoff is centred at 570 eV, or 510 eV in HSE06. The cell's edges are free and its angles held. The polar phase's long axis is a, its polar and spacer layers alternate along b, and its polar axis is c. Space groups are those of the pure oxides. The starting state was tested for a plateau by relaxing its atoms further, towards 0.001 eV/Å, and then its cell if they moved, and any fall of over 0.5 meV per formula unit was kept. The reversed states and any minimum on a route weren't tested so. The cations are in one fixed quasi-random arrangement. The 4f shell of Gd is held in the core. Coordinations are Hoppe's effective ones, with their weighted bond lengths. The dopants' and vacancies' sites aren't searched again in the reversed state, so it can differ in energy. Uniform reversal is a climbing elastic band on which the rows of anions along c are held in step, as is the ions' net shift along a and b. The atoms are otherwise free. A barrier is its top over the starting state. That top wasn't tested for a second unstable direction, so a lower way may lie beside it. The polarisation is half the charge that a reversal moves along c, by Berry phases. Those phases, and the images' and the reversed state's energies, are at (¼, ¼, ¼). The steepest slope is the field along c at which the band's own path would run downhill throughout. Nothing is relaxed in a field, so it only estimates the intrinsic coercive field. Real films switch by nuclei and moving walls, at lower fields. The free path holds no atoms, and its barrier depends on the cell's size. It was searched with PET-MAD, on which its way between the saddles rests. The other methods have only the saddle that is highest in the main one.", "known_errors": ["The checks against measurements give mean differences, for r²SCAN+rVV10 unless another method is named. Our marks were set beforehand. A value's is in brackets, and changes between compositions or stresses have to be within 50% of their size, with 80% going the right way.", "The polarisation by the tetragonal route, against spontaneous ones inferred from Y-doped HfO2 films: 12% off on 3 values (mark 20%). This met our marks.", "That polarisation, against √3 times the remanent one of (111) HfO2 films with Ce, Y or Zr: 2.1 times as large on 5 values (mark 20%); the changes are 46% off; 2 of 2 go the right way. This missed our marks. A remanent value counts only the part of a film that is polar and switches.", "The steepest slope of a uniform reversal's energy against its polarisation, on the route where it's least, against the coercive fields along c of (111) HfO2 films with Ce, Y or Zr: 7.7 times as large on 5 values (mark 50%). This missed our marks. Films switch by nuclei and moving walls.", "Barriers have no measured values. Other dopants weren't checked, nor the effects of vacancies or strain.", "VASP's r²SCAN+rVV10 differs by 4% on 22 barriers (of 74 meV per formula unit on average).", "In undoped crystals, on 24 barriers (of 106 meV per formula unit on average), the differences from the RPA are 5% for r²SCAN+rVV10, 7% for r²SCAN, 5% for PBEsol, 9% for LDA and 12% for HSE06.", "The free path is searched twice, the second time harder, and the lower sound one is kept. ", "Our DFT code warns that the Berry phases' mesh is coarse, but 2×2×4 k-points changed 15 polarisations by 0.3% at most.", "Another quasi-random arrangement of the dopants changed 48 uniform barriers by 11% on average, and 37 meV per formula unit at most."], "doubts": ["Some of these results are doubtful; see the notes after them."], "starting_state": {"r²SCAN+rVV10": {"a_b_c_A": [5.258, 5.051, 5.083], "volume_per_cation_site_A3": 33.75, "by_element": {"Al": {"coordination": 4.9, "bond_A": 1.882, "bader_charge_e": 2.58}, "Hf": {"coordination": 6.7, "bond_A": 2.127, "bader_charge_e": 2.73}, "Zr": {"coordination": 6.5, "bond_A": 2.14, "bader_charge_e": 2.69}, "Gd": {"coordination": 6.8, "bond_A": 2.29, "bader_charge_e": 2.21}, "O": {"coordination": 3.3, "bond_A": 2.125, "bader_charge_e": -1.36}}, "mean_anion_shifts_from_fluorite_A": {"tetragonal_along_a": 0.35, "polar_along_c": 0.253, "antipolar_along_c": 0.26}}, "gap_eV": {"r²SCAN+rVV10": 4.13, "HSE06": 5.29}}, "uniform_reversal": {"by the tetragonal structure": {"motion": "The threefold oxygens go back through their fluorite sites, and the same layers end polar.", "barrier_meV_per_formula_unit": {"r²SCAN+rVV10": 39.5, "r²SCAN": 36.9, "PBEsol": 39.0, "LDA": 34.7, "HSE06": 37.8}, "polarisation_uC_per_cm2": {"r²SCAN+rVV10": 47.3, "r²SCAN": 44.7, "PBEsol": 48.0, "LDA": 50.2}, "steepest_slope_as_a_field_there_and_back_MV_per_cm": {"r²SCAN+rVV10": [9.5, 8.6], "r²SCAN": [9.2, 7.8], "PBEsol": [9.7, 9.2], "LDA": [8.9, 8.7]}, "reversed_state's_energy_meV_per_formula_unit": {"r²SCAN+rVV10": 10.7, "r²SCAN": 12.4, "PBEsol": 9.0, "LDA": 7.6}, "r²SCAN+rVV10": {"band": "It began as a straight one by the undistorted tetragonal structure, since a band by way of the relaxed tetragonal minimum was higher.", "anions'_mean_travel_against_the_cations_A": 0.518, "effective_charge_of_an_anion_over_that_travel_e": -1.95, "images": {"charge_switched_uC_per_cm2": [0.0, 6.0, 12.5, 20.2, 30.7, 37.7, 47.9, 59.2, 69.6, 75.8, 82.5, 88.8, 94.6], "energy_meV_per_formula_unit": [0.0, 5.7, 18.3, 29.9, 34.2, 27.3, 33.3, 39.5, 36.5, 26.5, 15.6, 10.7], "largest_force_left_eV_per_A": 0.06}}, "top": {"r²SCAN+rVV10": {"a_b_c_A": [5.231, 5.078, 5.084], "volume_per_cation_site_A3": 33.76, "by_element": {"Al": {"coordination": 3.9, "bond_A": 1.795, "bader_charge_e": 2.57}, "Hf": {"coordination": 6.3, "bond_A": 2.121, "bader_charge_e": 2.73}, "Zr": {"coordination": 6.3, "bond_A": 2.135, "bader_charge_e": 2.69}, "Gd": {"coordination": 7.6, "bond_A": 2.324, "bader_charge_e": 2.22}, "O": {"coordination": 3.1, "bond_A": 2.116, "bader_charge_e": -1.37}}, "mean_anion_shifts_from_fluorite_A": {"tetragonal_along_a": 0.298, "polar_along_c": -0.123, "antipolar_along_c": -0.091}}, "gap_eV": {"r²SCAN+rVV10": 4.38, "HSE06": 5.53}}}, "with the layers changing roles": {"motion": "The spacer layers turn polar as the polar ones turn into spacers. Halfway is the Pbcn structure, or the tetragonal one where the antipolar shift vanishes.", "barrier_meV_per_formula_unit": {"r²SCAN+rVV10": 89.7, "r²SCAN": 64.7, "HSE06": 50.6}, "HSE06_along_the_band": {"about": "The r²SCAN+rVV10 top is image 6, where the start is 0. HSE06 was run on each inner image whose r²SCAN+rVV10 energy over the start is positive and exceeds 80% of HSE06's at that top, and its highest counts as its top. Its own path wasn't relaxed.", "energy_by_image_meV_per_formula_unit": {"2": 25.9, "3": 43.0, "4": 45.6, "6": 33.6, "7": 37.4, "8": 50.1, "9": 50.6, "10": 39.3, "11": 24.5}}, "another_way": "In r²SCAN+rVV10 this band keeps an antipolar shift halfway, as the Pbcn structure does. A second band to the same state, begun by the tetragonal structure, has a barrier of 42.8 meV per formula unit. So this route's other values aren't for the lowest way to that state.", "polarisation_uC_per_cm2": {"r²SCAN+rVV10": 46.7, "r²SCAN": 44.0, "PBEsol": 47.0, "LDA": 49.6}, "steepest_slope_as_a_field_there_and_back_MV_per_cm": {"r²SCAN+rVV10": [15.4, 9.9], "r²SCAN": [12.7, 7.6]}, "reversed_state's_energy_meV_per_formula_unit": {"r²SCAN+rVV10": 22.2, "r²SCAN": 21.9, "PBEsol": 22.2, "LDA": 23.7}, "no_field": "In PBEsol and LDA the band takes another way, or is too irregular for one.", "antipolar_shift_near_halfway_A": {"r²SCAN+rVV10": 0.35, "r²SCAN": 0.36, "PBEsol": 0.18, "LDA": 0.01}, "r²SCAN+rVV10": {"anions'_mean_travel_against_the_cations_A": 0.513, "effective_charge_of_an_anion_over_that_travel_e": -1.95, "images": {"charge_switched_uC_per_cm2": [0.0, 9.7, 20.7, 30.3, 37.7, 41.9, 45.3, 44.6, 50.2, 59.9, 71.1, 83.3, 93.3], "energy_meV_per_formula_unit": [0.0, 11.6, 42.8, 71.7, 85.5, 88.9, 89.8, 89.4, 87.0, 74.9, 53.3, 30.9, 22.2], "largest_force_left_eV_per_A": 0.06}}, "top": {"r²SCAN+rVV10": {"a_b_c_A": [5.626, 4.991, 5.182], "volume_per_cation_site_A3": 36.38, "by_element": {"Al": {"coordination": 4.9, "bond_A": 1.875, "bader_charge_e": 2.58}, "Hf": {"coordination": 5.7, "bond_A": 2.078, "bader_charge_e": 2.73}, "Zr": {"coordination": 5.6, "bond_A": 2.091, "bader_charge_e": 2.69}, "Gd": {"coordination": 5.9, "bond_A": 2.257, "bader_charge_e": 2.22}, "O": {"coordination": 2.8, "bond_A": 2.079, "bader_charge_e": -1.37}}, "mean_anion_shifts_from_fluorite_A": {"tetragonal_along_a": 0.534, "polar_along_c": 0.006, "antipolar_along_c": 0.347}}, "gap_eV": {"r²SCAN+rVV10": 4.24, "HSE06": 5.43}}}, "across the cation planes": {"motion": "The threefold oxygens go on through a plane of cations, by the Pbcm structure. That moves charge the opposite way to the other two routes.", "barrier_meV_per_formula_unit": {"r²SCAN+rVV10": 132.4, "r²SCAN": 145.4, "PBEsol": 133.7, "LDA": 129.1, "HSE06": 162.2}, "polarisation_uC_per_cm2": {"r²SCAN+rVV10": 70.0, "r²SCAN": 71.6, "PBEsol": 69.7, "LDA": 69.3}, "steepest_slope_as_a_field_there_and_back_MV_per_cm": {"r²SCAN+rVV10": [13.9, 13.6], "r²SCAN": [14.7, 14.2], "PBEsol": [14.4, 14.1], "LDA": [14.9, 14.5]}, "reversed_state's_energy_meV_per_formula_unit": {"r²SCAN+rVV10": 0.0, "r²SCAN": -0.3, "PBEsol": -0.2, "LDA": -0.2}, "r²SCAN+rVV10": {"anions'_mean_travel_against_the_cations_A": 0.744, "effective_charge_of_an_anion_over_that_travel_e": -2.01, "images": {"charge_switched_uC_per_cm2": [0.0, 7.9, 17.9, 32.6, 49.9, 68.8, 89.0, 106.6, 121.0, 131.6, 140.1], "energy_meV_per_formula_unit": [0.0, 9.9, 29.6, 67.7, 112.9, 132.3, 113.8, 72.4, 32.5, 10.6, 0.0], "largest_force_left_eV_per_A": 0.08}}, "top": {"r²SCAN+rVV10": {"a_b_c_A": [5.257, 5.002, 5.007], "volume_per_cation_site_A3": 32.91, "by_element": {"Al": {"coordination": 4.9, "bond_A": 1.872, "bader_charge_e": 2.58}, "Hf": {"coordination": 6.2, "bond_A": 2.112, "bader_charge_e": 2.71}, "Zr": {"coordination": 6.2, "bond_A": 2.13, "bader_charge_e": 2.67}, "Gd": {"coordination": 6.8, "bond_A": 2.307, "bader_charge_e": 2.2}, "O": {"coordination": 3.1, "bond_A": 2.103, "bader_charge_e": -1.36}}, "mean_anion_shifts_from_fluorite_A": {"tetragonal_along_a": 0.349, "polar_along_c": 0.61, "antipolar_along_c": 0.611}}, "gap_eV": {"r²SCAN+rVV10": 4.05, "HSE06": 5.14}}}}, "easiest_uniform_route": {"r²SCAN+rVV10": "by the tetragonal structure", "HSE06": "by the tetragonal structure", "note": "r²SCAN+rVV10 counts the second band with the layers changing roles. The other methods have only the first bands."}, "lowest_free_path_found": {"search": "PET-MAD relaxed 14 paths, towards 3 reversed states. The one that was kept, by its r²SCAN+rVV10 top, began as the route by the tetragonal structure, taken as a moving front. It has 3 high summits in PET-MAD, of which r²SCAN+rVV10 refined 1. No path began from the second, lower band with the layers changing roles, which might have led to a lower one.", "barrier_meV_per_formula_unit": {"r²SCAN+rVV10": 25.2, "r²SCAN": 28.3, "PBEsol": 23.6, "HSE06": 27.3}, "r²SCAN+rVV10": {"barrier_eV_per_cell": 0.81, "barrier_over_the_lowest_uniform_one": 0.64, "rows_of_oxygen_at_the_top": {"under a fifth of the way": 0, "on their way": 8, "over four fifths of the way": 0}}, "top": {"r²SCAN+rVV10": {"a_b_c_A": [5.191, 5.077, 5.079], "volume_per_cation_site_A3": 33.46, "by_element": {"Al": {"coordination": 4.5, "bond_A": 1.846, "bader_charge_e": 2.58}, "Hf": {"coordination": 6.4, "bond_A": 2.126, "bader_charge_e": 2.73}, "Zr": {"coordination": 6.7, "bond_A": 2.154, "bader_charge_e": 2.7}, "Gd": {"coordination": 7.7, "bond_A": 2.324, "bader_charge_e": 2.22}, "O": {"coordination": 3.3, "bond_A": 2.132, "bader_charge_e": -1.37}}, "mean_anion_shifts_from_fluorite_A": {"tetragonal_along_a": 0.26, "polar_along_c": 0.017, "antipolar_along_c": 0.031}}, "gap_eV": {"r²SCAN+rVV10": 4.61, "HSE06": 5.77}}}, "changes": {"from": "Hf0.5Zr0.5O2, stress-free", "the barrier to uniform reversal by the tetragonal structure, in meV per formula unit": {"r²SCAN+rVV10": -22.7, "r²SCAN": -24.2, "PBEsol": -20.2, "LDA": -22.2, "HSE06": -21.6, "methods_agree_on_the_sign": "yes"}, "the barrier to uniform reversal with the layers changing roles, in meV per formula unit": {"r²SCAN+rVV10": -8.6, "r²SCAN": -5.4, "HSE06": -3.7, "methods_agree_on_the_sign": "yes among these, but there is no value in PBEsol and LDA"}, "the barrier to uniform reversal across the cation planes, in meV per formula unit": {"r²SCAN+rVV10": -15.8, "r²SCAN": -16.4, "PBEsol": -18.7, "LDA": -19.2, "HSE06": -19.3, "methods_agree_on_the_sign": "yes"}, "the barrier on the lowest free path found, in meV per formula unit": {"methods_agree_on_the_sign": "yes among these, but there is no value in LDA", "note": "The two paths lead to different reversed states, by different routes, which the methods can rank differently."}, "the polarisation that reverses by the tetragonal structure, in μC/cm²": {"r²SCAN+rVV10": -6.5, "r²SCAN": -7.3, "PBEsol": -6.5, "LDA": -6.5, "methods_agree_on_the_sign": "yes"}, "the polarisation that reverses across the cation planes, in μC/cm²": {"r²SCAN+rVV10": 2.7, "r²SCAN": 3.1, "PBEsol": 2.7, "LDA": 2.6, "methods_agree_on_the_sign": "yes"}}, "r²SCAN+rVV10_structure_at_the_top_by_the_tetragonal_structure": {"cell_A": [[10.463, 0.0, 0.0], [0.0, 10.156, 0.0], [0.0, 0.0, 10.168]], "fractional_positions": {"Al": "0.0296 0.0371 0.0642", "Hf": "0.9874 0.0046 0.5293; 0.0030 0.2357 0.7859; 0.9936 0.4933 0.5181; 0.0022 0.7561 0.2660; 0.2303 0.2441 0.5308; 0.2396 0.7466 0.5220; 0.5059 0.2518 0.2740; 0.5034 0.2504 0.7709; 0.4912 0.5064 0.0265; 0.4876 0.5042 0.5204; 0.5056 0.7453 0.2793; 0.7406 0.0138 0.7641; 0.7438 0.2453 0.0202; 0.7391 0.2506 0.5192; 0.7368 0.7449 0.0294", "Zr": "0.0025 0.2503 0.2774; 0.9887 0.5063 0.0273; 0.0168 0.7283 0.7616; 0.2546 0.0025 0.2760; 0.2524 0.9969 0.7770; 0.2505 0.2502 0.0241; 0.2567 0.4971 0.7762; 0.2463 0.7529 0.0212; 0.4932 0.0043 0.0267; 0.4860 0.0102 0.5230; 0.5080 0.7465 0.7700; 0.7583 0.9981 0.2663; 0.7524 0.5031 0.2731; 0.7563 0.5053 0.7709; 0.7484 0.7497 0.5228", "Gd": "0.2462 0.5064 0.2705", "O": "0.1514 0.1357 0.1560; 0.0976 0.1135 0.4013; 0.1365 0.1138 0.6564; 0.0925 0.1006 0.9127; 0.0927 0.3754 0.1330; 0.1424 0.3614 0.3960; 0.0774 0.3568 0.6365; 0.1649 0.3425 0.8706; 0.1299 0.6430 0.1368; 0.0938 0.6270 0.3997; 0.1467 0.6157 0.6453; 0.1069 0.5978 0.8881; 0.0896 0.8929 0.1379; 0.1641 0.8591 0.3761; 0.0898 0.8609 0.6245; 0.1507 0.8503 0.8726; 0.4008 0.1351 0.1475; 0.3461 0.1403 0.3990; 0.3874 0.1352 0.6490; 0.3497 0.1295 0.8963; 0.3491 0.3884 0.1172; 0.4128 0.3914 0.3759; 0.3313 0.3892 0.6211; 0.4136 0.3917 0.8734; 0.3957 0.6429 0.1409; 0.3613 0.6476 0.4001; 0.3968 0.6311 0.6481; 0.3539 0.6328 0.8952; 0.3368 0.8957 0.1244; 0.4150 0.8990 0.3719; 0.3385 0.8860 0.6293; 0.4114 0.8851 0.8806; 0.6513 0.1174 0.1436; 0.5994 0.1197 0.3958; 0.6367 0.1291 0.6441; 0.5972 0.1194 0.8931; 0.5924 0.3624 0.1257; 0.6574 0.3614 0.3765; 0.5840 0.3701 0.6295; 0.6648 0.3601 0.8743; 0.6378 0.6159 0.1478; 0.6047 0.6160 0.3984; 0.6485 0.6281 0.6481; 0.6062 0.6187 0.8967; 0.5889 0.8617 0.1287; 0.6630 0.8589 0.3754; 0.5930 0.8767 0.6325; 0.6779 0.8663 0.8800; 0.9059 0.1268 0.1439; 0.8492 0.1343 0.3946; 0.8875 0.1362 0.6448; 0.8461 0.1279 0.8889; 0.8411 0.3819 0.1279; 0.9017 0.3892 0.3763; 0.8294 0.3947 0.6194; 0.9121 0.3913 0.8758; 0.8864 0.6291 0.1481; 0.8497 0.6351 0.3930; 0.8989 0.6271 0.6402; 0.8613 0.6544 0.8919; 0.8428 0.8775 0.1265; 0.9094 0.8895 0.3840; 0.8473 0.8844 0.6490"}}, "notes_on_the_results": {"doubts": ["In PBEsol the band with the layers changing roles settled on another way than in r²SCAN+rVV10, so its top (83.6 meV per formula unit) isn't counted as this route's barrier.", "In LDA the band with the layers changing roles settled on another way than in r²SCAN+rVV10, so its top (41.0 meV per formula unit) isn't counted as this route's barrier.", "In r²SCAN+rVV10 the band with the layers changing roles turns sharply at its highest image, which thus wasn't climbing when the band ended. So that barrier is only that image's height, and may be no saddle's.", "In LDA no saddle was found near the free path's top, so it has no value there."]}, "run_times": ["tighter r²SCAN+rVV10 relaxations of the phases in our DFT code, 12 runs (95 atoms): 57 to 124 s each on 8 vCPUs (AMD EPYC 9755, Intel Xeon 6975P-C).", "one route's r²SCAN+rVV10 relaxations and elastic bands in our DFT code, with starts and steps from PET-MAD, 5 runs (95 atoms): 865 to 1,745 s each on 8 vCPUs (AMD EPYC 9755, Intel Xeon 6975P-C, Intel Xeon Platinum 8488C).", "a search for paths with PET-MAD, and its r²SCAN+rVV10 saddles in our DFT code, 2 runs (95 atoms): 948 to 1,915 s each on 16 vCPUs (Intel Xeon 6975P-C).", "r²SCAN+rVV10 single points in our DFT code, with a search for lower electronic states and Bader charges (95 atoms): 2,410 s on 8 vCPUs (AMD EPYC 9755).", "the phases, bands and saddle relaxed again in r²SCAN, in our DFT code, with steps from PET-MAD (95 atoms): 2,402 s on 8 vCPUs (AMD EPYC 9755).", "tighter r²SCAN relaxations of the phases in our DFT code (95 atoms): 280 s on 8 vCPUs (AMD EPYC 9755).", "r²SCAN single points in our DFT code, with a search for lower electronic states (95 atoms): 888 s on 8 vCPUs (AMD EPYC 9755).", "the phases, bands and saddle relaxed again in PBEsol, in our DFT code, with steps from PET-MAD (95 atoms): 2,051 s on 8 vCPUs (AMD EPYC 9755).", "tighter PBEsol relaxations of the phases in our DFT code (95 atoms): 323 s on 8 vCPUs (AMD EPYC 9755).", "PBEsol single points in our DFT code, with a search for lower electronic states (95 atoms): 617 s on 8 vCPUs (AMD EPYC 9755).", "the phases, bands and saddle relaxed again in LDA, in our DFT code, with steps from PET-MAD (95 atoms): 3,128 s on 8 vCPUs (AMD EPYC 9755).", "tighter LDA relaxations of the phases in our DFT code (95 atoms): 213 s on 8 vCPUs (AMD EPYC 9755).", "LDA single points in our DFT code, with a search for lower electronic states (95 atoms): 424 s on 8 vCPUs (AMD EPYC 9755).", "HSE06 single points in our DFT code, with a search for lower electronic states, 2 runs (95 atoms): 70 to 104 s each on one H100.", "r²SCAN+rVV10 single points in our DFT code, with a search for lower electronic states and Berry phases (95 atoms): 2,136 s on 8 vCPUs (AMD EPYC 9755).", "r²SCAN single points in our DFT code, with a search for lower electronic states and Berry phases (95 atoms): 2,355 s on 8 vCPUs (AMD EPYC 9755).", "PBEsol single points in our DFT code, with a search for lower electronic states and Berry phases (95 atoms): 1,530 s on 8 vCPUs (AMD EPYC 9755).", "LDA single points in our DFT code, with a search for lower electronic states and Berry phases (95 atoms): 1,772 s on 8 vCPUs (AMD EPYC 9755).", "r²SCAN+rVV10 single points in our DFT code, with a search for lower electronic states, 3 runs (95 atoms): 184 to 305 s each on 8 vCPUs (AMD EPYC 9755)."]}